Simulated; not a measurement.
{"reaction": "[TaO(OH)₄(H₂O)]⁻ + C₂H₂O₄ ⇌ [Ta(C₂O₄)(OH)₄]⁻ + 2 H₂O", "what": "Exchange of hydroxide, oxide or water for C₂H₂O₄, to give Ta(V) with 1 × oxalate, at a net charge of −1", "ligand": {"name": "oxalate", "as_a_neutral_molecule": "C₂H₂O₄", "SMILES_without_its_movable_protons,_and_with_its_donors_numbered": "[O-:1]C(=[O:2])C([O-:3])=[O:4]"}, "about": "An equilibrium in water at 25 °C and infinite dilution, of the sort that decides what wet etches, cleans and polishes dissolve and keep in solution. A complex here has one central atom, and is given in its lowest form found, with whatever number of bound waters that has. Ions and ligands are crossed to fill series, so many of these species would really precipitate, polymerise or react further, or form too slowly to be seen, and none of that is considered.", "series": ["Exchange of hydroxide, oxide or water for C₂H₂O₄, to give M(V) with 1 × oxalate, at a net charge of −1", "Exchange of hydroxide, oxide or water for L, with a charge of 0, to give Ta(V) with 1 × L, at a net charge of −1", "Exchange of hydroxide, oxide or water for C₂H₂O₄, to give Ta(V) with n × oxalate, at a net charge of −1", "Exchange of hydroxide, oxide or water for C₂H₂O₄, to give Ta(V) with 1 × oxalate, at a net charge of q"], "method": {"solvent": "There are two models of the water, both inside a continuum. The fuller one gives each solute 12 explicit outer waters, beyond any that are bound to its centre. The other has no outer waters. The continuum has no hydrogen bonds, and hydrates small or highly charged ions too weakly, so without outer waters a reaction that neutralises charge is often too favourable by many powers of ten.", "structures": "The learned potential OrbMol-v2, with a cheap continuum and corrections from DFT, searched the number of bound waters, the donors, the protons' places, the shape and the conformation. The lowest forms were then relaxed in B3LYP-D4 by PySCF, in C-PCM water with SMD's radii, with def2-SVP on H to F, def2-TZVP on heavier atoms (less the main groups' f functions), and diffuse functions on N, chalcogens and halogens. They were ranked by their free energy in ωB97M-V, the main method, less 8 kJ/mol for each bound water, which is our estimate of its gain from outer waters. The lowest was given outer waters, as were any close second and any likely form with one or two more bound waters, which may last only among outer ones. The lowest of those was then taken, by that method and the potential's vibrations, or by DFT's own where those were in doubt. It's used in every method. The model with no outer waters uses the form from which that cluster was begun, which needn't be its own lowest. Except under its clusters, a species is described below as it is with no outer waters.", "outer_waters": "The learned potential searched about 250 arrangements of the outer waters on that form, and B3LYP-D4 relaxed the whole of the likeliest cluster in which the solute keeps its protons and ligands. Its vibrations are from one-sided differences of DFT's forces, less the potential's estimate of their anharmonic error. A solute X has the chemical potential of X(H₂O)₁₂, less that of (H₂O)₁₂ at a twelfth of the liquid's concentration. One minimum so stands for the liquid's many arrangements. Bound waters may come off as it relaxes, which leaves more than 12 outer ones, and those further ones are subtracted at water's own chemical potential. The solute's conformation isn't searched again among the waters, so it may keep an inner hydrogen bond that they would really open. A free ligand, or an ion with only water's ligands, usually has the mean of two or three independent searches. Any CCSD(T) value with outer waters is ωB97M-V's, plus what CCSD(T) changes in the reaction without them, in which each proton is for this counted as H₃O⁺ less H₂O. There is none if a species has another form among the waters.", "free_energies": "All methods share the terms for nuclear motion: a rigid rotor with B3LYP-D4's unscaled harmonic vibrations, from differences of its forces, with Grimme's free-rotor entropy for modes under about 100 cm⁻¹. Small imaginary wavenumbers, which waters' nearly free turns often give, count as real. The terms include the spin's multiplicity and the symmetry number, which for a complex and its clusters is that of its donors on the nearest ideal polyhedron, halved if it's chiral and its ligand isn't. A linear complex has the whole molecule's, if that is larger. Other forms, conformers and orbital degeneracy aren't counted. Solutes are at 1 mol/L, and water is the pure liquid.", "stand_ins": "So it searched again, with a closed-shell element standing in for the centre, for the forms and outer waters of [TaO(OH)₄(H₂O)]⁻, and for the forms and outer waters of [Ta(C₂O₄)(OH)₄]⁻. DFT relaxed both results with the real element, and the second was taken if it was clearly lower or a new form.", "energies": "Final energies are single points by PySCF, in the def2-TZVPD basis with density fitting, in SMD's continuum of water at 25 °C, with SMD18's radii for Br and I and at least 2 Å for each metal. Elements past Kr have def2's scalar-relativistic core potentials, and there is no other relativity, no spin–orbit coupling and no counterpoise correction. The second continuum is C-PCM, with 1.2 times the van der Waals radii (1.32 Å for H, and at least 2.4 Å for metals) and no surface tensions. The values in a vacuum are on the same structures. There most ions with two or more negative charges don't bind their last electrons, which only the basis holds in. CCSD(T) is a composite estimate of its basis limit in a vacuum, with ωB97M-V's solvation energy added: Hartree–Fock in quadruple zeta, MP2's correlation extrapolated from triple and quadruple zeta (both by PySCF), and Psi4's DLPNO-CCSD(T) less its local MP2 in triple zeta, with its normal cut-offs, but for a tight one on pairs and looser ones on triples. The bases are jun-cc-pV(n+d)Z for H, B to F and Al to Cl, cc-pwCVnZ for the d block, and aug-cc-pwCVnZ less its highest diffuse shell for the heavier p block, with core potentials from Cu on. The d block's outer cores and the heavier p block's d shells are correlated, and other cores are frozen. On 14 small reactions of ours, the local approximation was 0.014 eV (0.6% of their mean size) from canonical CCSD(T) on average, and at most 0.04 eV (3%), and bound every complex a little too weakly. The local approximation can err more for a metal's oxo ions than for other species. On seven such reactions it was within 0.04 eV of canonical CCSD(T) for four, and off by 1.0, 2.2 and 2.3 powers of ten for the rest, the last being for HMnO₄'s pKa with no outer waters, which it puts at −2.0 against the canonical −4.3 (about 50% off).", "water": "With outer waters, a water molecule's chemical potential is the step from (H₂O)₁₂ to (H₂O)₁₃, by the means of about 16 searches of each. Without them, it's that of one molecule in the continuum, at 55.34 mol/L.", "properties": "Charges, spins and Wiberg's bond orders are of ωB97M-V's orbitals in SMD, in intrinsic atomic orbitals that are built on the free atoms' Hartree–Fock orbitals. The frontier levels are that calculation's too, where the lowest empty one is often a diffuse state, and the dipole is about the centre of mass.", "tests": "Of 464 species that were searched again with twice the starts, 13 came out over 14 kJ/mol lower with outer waters, which is 2.5 powers of ten in a constant, and 13 as much higher. The largest fall was 25 kJ/mol. Of 925 searches of outer waters on ions that had several, 1 ended over 25 kJ/mol above their middle one, or the lower of two. Such a stray is left out, but wouldn't be noticed in a complex with a ligand, which nearly always has only one. In 189 reactions with no outer waters, ωB97M-V/def2-QZVPPD was 2.9 kJ/mol from the main method on average (4.2% of their free energies' mean size). In 189 reactions with no outer waters, ωB97M-V by Psi4 was 0.9 kJ/mol from the main method on average (1.3% of their free energies' mean size).", "runs": "The runs below include those on rival forms, whose warnings needn't apply to the forms that are used."}, "results": [{"model": "with 12 outer waters", "equation": "[TaO(OH)₄(H₂O)]⁻ + C₂H₂O₄ ⇌ [Ta(C₂O₄)(OH)₄]⁻ + 2 H₂O", "known_error": "We found too few measured constants of this sort to check it. As a rough guide, this is the check of our binding constants. Against 553 binding constants that were measured, or follow from measured constants, ωB97M-V's values with 12 outer waters were 2.5 powers of ten off on average (50% of their mean size), with a mean error of +1.8.", "scatter": "Independent searches of one solute's outer waters scatter by about 6 kJ/mol, which here is a standard deviation of about 1.4 in the value.", "log₁₀ K of exchange": {"ωB97M-V": 13.7, "PBE0-D3(BJ)": 15.1, "r²SCAN-D4": 13.7}}, {"model": "with no outer waters", "equation": "[TaO(OH)₄(H₂O)]⁻ + C₂H₂O₄ ⇌ [Ta(C₂O₄)(OH)₄]⁻ + 2 H₂O", "known_error": "We found too few measured constants of this sort to check it. As a rough guide, this is the check of our binding constants. Against 553 binding constants that were measured, or follow from measured constants, ωB97M-V's values with no outer waters were 9.3 powers of ten off on average (185% of their mean size), with a mean error of +9.3.", "log₁₀ K of exchange": {"ωB97M-V": 18.3, "PBE0-D3(BJ)": 18.8, "r²SCAN-D4": 18.6, "LC-ωPBE-D3(BJ)": 19.4}, "in_another_continuum": {"ωB97M-V in C-PCM": 20.0}}], "free_energy's_parts_kJ_per_mol": {"ωB97M-V energy in a vacuum": -180.2, "ωB97M-V SMD solvation": 86.4, "B3LYP-D4 nuclear motion, with spin and symmetry": -10.7, "total with no outer waters": -104.4, "ωB97M-V change to the model with outer waters": 26.5, "total with 12 outer waters": -77.9}, "species": [{"species": "[TaO(OH)₄(H₂O)]⁻", "spin": "singlet", "coordination_number": 6, "shape": "distorted octahedral", "opposite_each_other": ["H₂O and O", "OH and OH", "OH and OH"], "bonds_to_the_centre": [{"donor": "O", "B3LYP-D4_lengths_Å": [1.787], "ωB97M-V_bond_orders": [1.6]}, {"donor": "OH", "B3LYP-D4_lengths_Å": [1.994, 2.007, 2.034, 2.035], "ωB97M-V_bond_orders": [0.76, 0.73, 0.65, 0.65]}, {"donor": "H₂O", "B3LYP-D4_lengths_Å": [2.523], "ωB97M-V_bond_orders": [0.16]}], "ωB97M-V_charges_e": {"Ta": 1.88, "H₂O": 0.1, "OH, on average": -0.53, "O": -0.88}, "most_positive_proton": {"on": "O", "ωB97M-V_charge_e": 0.424, "B3LYP-D4_bond_length_Å": 0.97}, "ωB97M-V_levels_eV": {"highest filled": -10.027, "lowest empty": 0.773}, "ωB97M-V_dipole_D": 13.28, "ωB97M-V_SMD_solvation_energy_kJ_per_mol": -378.6, "CCSD_T1_diagnostic": 0.0188, "B3LYP-D4_zero_point_energy_kJ_per_mol": 201.5, "symmetry_number": 4, "searched": {"relaxations by the learned potential": 528, "constitutions ranked by DFT": 20, "forms that DFT began to relax": 14}, "other_forms": [{"form": "[Ta(OH)₆]⁻", "spin": "singlet", "shape": "octahedral", "donors": {"OH": 6}, "free_energy_above_it_with_no_outer_waters_kJ_per_mol": {"ωB97M-V": -2.2, "PBE0-D3(BJ)": 0.2, "r²SCAN-D4": -2.7, "LC-ωPBE-D3(BJ)": -3.8}}, {"form": "[TaO(OH)₄]⁻", "spin": "singlet", "shape": "trigonal bipyramidal", "donors": {"OH": 4, "O": 1}, "free_energy_above_it_with_no_outer_waters_kJ_per_mol": {"ωB97M-V": -0.4, "PBE0-D3(BJ)": -6.9, "r²SCAN-D4": -1.3, "LC-ωPBE-D3(BJ)": -3.8}}], "forms_compared_with_outer_waters": {"about": "Each is from its own search, and as DFT left it. Their free energies are by ωB97M-V and the learned potential's vibrations, and are unsure by about 10 kJ/mol. ", "forms": [{"form": "[TaO(OH)₄(H₂O)]⁻", "spin": "singlet", "shape": "octahedral", "donors": {"H₂O": 1, "OH": 4, "O": 1}, "free_energy_kJ_per_mol": 0}, {"form": "[Ta(OH)₆]⁻", "spin": "singlet", "shape": "octahedral", "donors": {"OH": 6}, "free_energy_kJ_per_mol": 18}]}, "its_clusters_with_outer_waters": [{"hydrogen_bonds_given_to_the_outer_waters": 6, "hydrogen_bonds_taken_from_them": 7, "ωB97M-V_charge_on_them_e": -0.27, "B3LYP-D4_bonds_to_the_centre_Å": {"O": [1.789], "OH": [1.971, 2.011, 2.039, 2.081], "H₂O": [2.426]}, "ωB97M-V_chemical_potential_less_that_with_no_outer_waters_kJ_per_mol": -10.8}, {"hydrogen_bonds_given_to_the_outer_waters": 4, "hydrogen_bonds_taken_from_them": 7, "ωB97M-V_charge_on_them_e": -0.29, "B3LYP-D4_bonds_to_the_centre_Å": {"O": [1.802], "OH": [1.969, 2.004, 2.025, 2.089], "H₂O": [2.365]}, "ωB97M-V_chemical_potential_less_that_with_no_outer_waters_kJ_per_mol": -11.0}]}, {"species": "C₂H₂O₄", "spin": "singlet", "the_ligands'_movable_protons_are_on": {"carboxyl O": 2}, "most_positive_proton": {"on": "O", "ωB97M-V_charge_e": 0.444, "B3LYP-D4_bond_length_Å": 0.978}, "ωB97M-V_most_negative_donor's_charge_e": -0.55, "ωB97M-V_levels_eV": {"highest filled": -10.83, "lowest empty": 0.26}, "ωB97M-V_dipole_D": 4.28, "ωB97M-V_SMD_solvation_energy_kJ_per_mol": -45.9, "CCSD_T1_diagnostic": 0.0162, "B3LYP-D4_zero_point_energy_kJ_per_mol": 126.8, "symmetry_number": 1, "searched": {"relaxations by the learned potential": 176, "constitutions ranked by DFT": 1, "forms that DFT began to relax": 4}, "its_clusters_with_outer_waters": [{"hydrogen_bonds_given_to_the_outer_waters": 2, "hydrogen_bonds_taken_from_them": 3, "ωB97M-V_charge_on_them_e": 0.19, "ωB97M-V_chemical_potential_less_that_with_no_outer_waters_kJ_per_mol": -1.9}, {"hydrogen_bonds_given_to_the_outer_waters": 2, "hydrogen_bonds_taken_from_them": 2, "ωB97M-V_charge_on_them_e": 0.16, "ωB97M-V_chemical_potential_less_that_with_no_outer_waters_kJ_per_mol": -6.9}, {"hydrogen_bonds_given_to_the_outer_waters": 2, "hydrogen_bonds_taken_from_them": 4, "ωB97M-V_charge_on_them_e": 0.23, "ωB97M-V_chemical_potential_less_that_with_no_outer_waters_kJ_per_mol": -8.8}]}, {"species": "[Ta(C₂O₄)(OH)₄]⁻", "spin": "singlet", "coordination_number": 6, "shape": "distorted octahedral", "opposite_each_other": ["OH and OH", "OH and carboxyl O of C₂O₄", "OH and carboxyl O of C₂O₄"], "bonds_to_the_centre": [{"donor": "carboxyl O of C₂O₄", "B3LYP-D4_lengths_Å": [2.127, 2.175], "ωB97M-V_bond_orders": [0.47, 0.4]}, {"donor": "OH", "B3LYP-D4_lengths_Å": [1.918, 1.948, 1.951, 1.955], "ωB97M-V_bond_orders": [0.95, 0.88, 0.86, 0.85]}], "ωB97M-V_charges_e": {"Ta": 1.99, "C₂O₄": -1.39, "OH, on average": -0.4}, "most_positive_proton": {"on": "O", "ωB97M-V_charge_e": 0.422, "B3LYP-D4_bond_length_Å": 0.969}, "ωB97M-V_levels_eV": {"highest filled": -10.064, "lowest empty": 0.739}, "ωB97M-V_dipole_D": 9.68, "ωB97M-V_SMD_solvation_energy_kJ_per_mol": -276.5, "CCSD_T1_diagnostic": 0.0189, "B3LYP-D4_zero_point_energy_kJ_per_mol": 202.5, "symmetry_number": 2, "searched": {"relaxations by the learned potential": 1320, "constitutions ranked by DFT": 113, "forms that DFT began to relax": 26}, "other_forms": [{"form": "[TaO(C₂O₄)(OH)₂(H₂O)]⁻", "spin": "singlet", "shape": "octahedral", "donors": {"carboxyl O of C₂O₄": 2, "H₂O": 1, "OH": 2, "O": 1}, "free_energy_above_it_with_no_outer_waters_kJ_per_mol": {"ωB97M-V": 3.6, "PBE0-D3(BJ)": 3.3, "r²SCAN-D4": 6.1, "LC-ωPBE-D3(BJ)": 6.1}}, {"form": "[Ta(C₂O₄)(OH)₄(H₂O)]⁻", "spin": "singlet", "shape": "pentagonal bipyramidal", "donors": {"carboxyl O of C₂O₄": 2, "OH": 4, "H₂O": 1}, "free_energy_above_it_with_no_outer_waters_kJ_per_mol": {"ωB97M-V": 25.8, "PBE0-D3(BJ)": 33.1, "r²SCAN-D4": 26.1, "LC-ωPBE-D3(BJ)": 32.4}}], "B3LYP-D4_harmonic_wavenumbers_cm⁻¹": "68 75 79 119 161 178 195 206 233 246 264 269 277 307 309 347 370 474 482 494 497 533 574 580 589 646 662 684 784 850 909 1293 1400 1700 1718 3801 3813 3830 3832", "B3LYP-D4_atoms_Å": "Ta 0.000 0.000 0.000; O 1.747 -1.150 -0.386; C 2.269 -1.216 -1.565; O 3.271 -1.851 -1.872; C 1.479 -0.377 -2.619; O 0.457 0.223 -2.115; O 1.842 -0.336 -3.790; O 1.314 1.402 0.359; O -1.483 1.159 -0.370; O -0.250 -0.329 1.904; O -0.891 -1.688 -0.406; H 2.270 1.297 0.463; H -1.727 1.558 -1.218; H 0.169 0.258 2.552; H -0.483 -2.558 -0.518", "forms_compared_with_outer_waters": {"about": "Each is from its own search, and as DFT left it. Their free energies are by ωB97M-V and the learned potential's vibrations, and are unsure by about 10 kJ/mol. ", "forms": [{"form": "[Ta(C₂O₄)(OH)₄]⁻", "spin": "singlet", "shape": "octahedral", "donors": {"carboxyl O of C₂O₄": 2, "OH": 4}, "free_energy_kJ_per_mol": 0}, {"form": "[TaO(C₂O₄)(OH)₂(H₂O)]⁻", "spin": "singlet", "shape": "octahedral", "donors": {"carboxyl O of C₂O₄": 2, "H₂O": 1, "OH": 2, "O": 1}, "free_energy_kJ_per_mol": 5}]}, "its_clusters_with_outer_waters": [{"hydrogen_bonds_given_to_the_outer_waters": 4, "hydrogen_bonds_taken_from_them": 7, "ωB97M-V_charge_on_them_e": -0.11, "B3LYP-D4_bonds_to_the_centre_Å": {"carboxyl O of C₂O₄": [2.148, 2.155], "OH": [1.907, 1.937, 1.946, 1.99]}, "ωB97M-V_chemical_potential_less_that_with_no_outer_waters_kJ_per_mol": -8.3}], "the_first_cluster's_B3LYP-D4_atoms_Å": "Ta 0.000 0.000 0.000; O 1.966 -0.837 -0.284; C 2.505 -0.891 -1.458; O 3.619 -1.324 -1.720; C 1.558 -0.336 -2.565; O 0.423 0.043 -2.105; O 1.904 -0.283 -3.744; O 1.058 1.680 0.129; O -1.640 0.822 -0.523; O -0.118 -0.047 1.941; O -0.550 -1.854 -0.103; H 1.889 1.681 0.661; H -1.882 1.096 -1.459; H 0.181 0.708 2.509; H -0.038 -2.696 0.040; O -2.774 -2.632 1.345; H -2.044 -2.265 0.791; H -3.060 -1.889 1.898; O 0.743 -4.151 0.473; H 0.170 -4.331 1.255; H 1.562 -3.770 0.863; O 2.826 -2.668 1.682; H 2.208 -2.467 2.420; H 2.647 -1.963 1.026; O 0.800 2.044 3.436; H 0.549 2.181 4.362; H 0.372 2.770 2.909; O 3.127 1.616 1.972; H 2.428 1.738 2.652; H 3.387 0.685 2.047; O 0.755 -2.117 3.485; H 0.391 -1.362 2.957; H 0.861 -1.780 4.387; O -0.269 3.673 1.559; H -1.211 3.390 1.514; H 0.185 3.049 0.945; O -0.915 -4.226 2.737; H -1.651 -3.725 2.318; H -0.352 -3.522 3.130; O -2.266 1.534 -3.002; H -2.453 2.483 -3.054; H -1.550 1.376 -3.666; O -2.833 2.596 1.248; H -2.482 1.905 0.639; H -3.122 2.110 2.035; O -0.312 1.112 -4.932; H -0.652 0.587 -5.672; H 0.454 0.601 -4.590; O 1.368 3.163 -2.174; H 1.268 2.634 -1.347; H 1.522 4.068 -1.866"}], "run_times": ["a search by a learned potential (OrbMol-v2, with a cheap continuum), with single points by B3LYP-D4 in C-PCM water in PySCF, 3 runs (3 to 13 atoms): 18 to 87 s each on 8 vCPUs (AMD EPYC).", "relaxation of the likeliest forms by B3LYP-D4 in C-PCM water, in PySCF, 8 runs (13 to 18 atoms): 68 to 892 s each on 8 vCPUs (AMD EPYC, Intel Xeon).", "a search by a learned potential (OrbMol-v2, with a cheap continuum), with single points and forces by B3LYP-D4 in C-PCM water in PySCF (16 atoms): 181 s on 8 vCPUs (Intel Xeon).", "a search by a learned potential (OrbMol-v2, with a cheap continuum and a closed-shell stand-in for the centre), with single points by B3LYP-D4 in C-PCM water in PySCF (13 atoms): 87 s on 8 vCPUs (AMD EPYC).", "a search by a learned potential (OrbMol-v2, with a cheap continuum and a closed-shell stand-in for the centre), with single points and forces by B3LYP-D4 in C-PCM water in PySCF (16 atoms): 122 s on 8 vCPUs (AMD EPYC).", "relaxation of the likeliest forms by B3LYP-D4 in C-PCM water, in PySCF, 3 runs (3 to 8 atoms): 17 to 76 s each on 4 vCPUs (AMD EPYC).", "vibrations by B3LYP-D4 in C-PCM water, in PySCF, 3 runs (3 to 10 atoms): 5 to 181 s each on 4 vCPUs (AMD EPYC, Intel Xeon).", "def2-TZVPD single points in PySCF, in four functionals in SMD water, and in ωB97M-V also in C-PCM and a vacuum, 22 runs (3 to 18 atoms): 11 to 656 s each on 4 vCPUs (AMD EPYC, Intel Xeon).", "vibrations by B3LYP-D4 in C-PCM water, in PySCF, 5 runs (13 to 18 atoms): 173 to 497 s each on 16 vCPUs (AMD EPYC, Intel Xeon).", "a search for forms with more bound waters by a learned potential (OrbMol-v2, with a cheap continuum), with single points by B3LYP-D4 in C-PCM water in PySCF, 2 runs (16 to 18 atoms): 44 to 45 s each on 8 vCPUs (AMD EPYC).", "a search of outer waters by a learned potential (OrbMol-v2, with a cheap continuum), 9 runs (44 to 51 atoms): 692 to 1,285 s each on 32 vCPUs (AMD EPYC).", "relaxation with outer waters by B3LYP-D4 in C-PCM water, in PySCF, 15 runs (44 to 51 atoms): 292 to 1,453 s each on 16 vCPUs (AMD EPYC, Intel Xeon).", "a search of outer waters by a learned potential (OrbMol-v2, with a cheap continuum), with a closed-shell stand-in for the centre, 6 runs (49 to 51 atoms): 834 to 1,398 s each on 32 vCPUs (AMD EPYC, Intel Xeon).", "def2-TZVPD single points in PySCF, in three functionals in SMD water, 7 runs (44 to 49 atoms): 649 to 1,106 s each on 16 vCPUs (AMD EPYC, Intel Xeon).", "vibrations with outer waters by B3LYP-D4 in C-PCM water, in PySCF, 9 runs (44 to 51 atoms): 1,257 to 2,778 s each on 32 vCPUs (AMD EPYC, Intel Xeon).", "a search by a learned potential (OrbMol-v2, with a cheap continuum), with single points by B3LYP-D4 in C-PCM water in PySCF (21 atoms): 251 s on 16 vCPUs (AMD EPYC).", "a search by a learned potential (OrbMol-v2, with a cheap continuum), with single points and forces by B3LYP-D4 in C-PCM water in PySCF, 2 runs (21 atoms): 432 to 491 s each on 16 vCPUs (Intel Xeon).", "a search by a learned potential (OrbMol-v2, with a cheap continuum and a closed-shell stand-in for the centre), with single points by B3LYP-D4 in C-PCM water in PySCF (21 atoms): 203 s on 16 vCPUs (AMD EPYC).", "a search by a learned potential (OrbMol-v2, with a cheap continuum and a closed-shell stand-in for the centre), with single points and forces by B3LYP-D4 in C-PCM water in PySCF, 2 runs (21 atoms): 304 to 333 s each on 16 vCPUs (AMD EPYC, Intel Xeon).", "def2-TZVPD single points in PySCF, in three functionals in SMD water, 2 runs (51 atoms): 642 to 644 s each on 32 vCPUs (AMD EPYC)."]}